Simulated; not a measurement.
{"step": "Si–H + H on an anion → bare Si + H₂, in a cell of charge +1", "site": "a dangling bond on Si, backed by three Si (a model of the Pb1 centre)", "place": "1.0 Å into the Si from interface 2, Si(001) under Si₄O₅N₂", "stack": "Si₄O₅N₂ on Si(001)", "series": ["H that takes the H off one passivated site (at H122, a dangling bond on Si, backed by three Si (a model of the Pb1 centre)) in a stack of Si₄O₅N₂ on Si(001), by that H", "the step X–H + H on an anion → bare X + H₂, in a cell of charge +1 (X is the site's own atom), at the dangling bonds in a stack of Si₄O₅N₂ on Si(001)"], "model": "The clean cell has 236 atoms and is 11.5 × 11.5 Å in the plane. It repeats 18 Å of Si and 11 Å of amorphous Si₄O₅N₂, with no vacuum. In the plane the Si has r²SCAN's lattice constant (a = 5.444 Å). The film is one small, fully bonded network of about 2.4 g/cm³, which stands in for the glass. The channel's atoms with one, two and three bonds to O or N number 4, 4 and 1 at interface 1, and 4, 5 and 3 at interface 2. The cell is one of 48 networks that were annealed by switching bonds under a model of springs, with six H atoms on chosen sorts of site. The learned potential PET-MAD relaxed the lowest, and r²SCAN chose among eight for a low energy, a clean gap, a small field in the channel and a usual density. The cell was aged until 47 anneals and pushes with PET-MAD proposed nothing that r²SCAN put 0.01 eV lower. r²SCAN then relaxed its atoms and its period. A real interface has many local structures, and this is only one.", "method": "Plane-wave PAW DFT in our DFT code, with waves that fade out about a cutoff of 510 eV and end at 561, the one k-point (¼, ¼, ¼) and 0.01 eV of Gaussian smearing. A model of springs sketched routes for this step, with its possible partners and the sides from which they meet. A learned potential followed those, and proposed 4 routes. The meta-GGA r²SCAN took a single point at each one's top, and relaxed the ends of each, with all atoms free in a fixed lattice. It ran a climbing-image nudged elastic band of five inner images on 2 of them, and the one with about the lowest top is given, with a preference for the named bonds and for low ends. The screened hybrid HSE06 then relaxed that route's ends and band again. The values in the double range-separated hybrid HISS are single points on HSE06's structures. A charge's periodic images are removed by this study's own solution of Komsa and Pasquarello's model for layered dielectrics. A band edge is the bulk's in the same functional, lined up by the potential in its layer. Every functional's start, top and end were solved with a search for lower electronic states. This is one step at one site of one model, and another mechanism can be lower. The energies have no vibrations, tunnelling or temperature.", "known_errors": "Against 10 measured activation energies of H₂'s reaction with dangling bonds and of the H's loss, with zero-point terms, HSE06 was 0.35 eV off on average (16% of their size). That missed our marks, but beat predicting no change between like cases. The others' mean misses were: HISS 0.36 eV (17%), r²SCAN 0.39 eV (18%). At the Si and Ge of a channel, its barriers counted from H₂ in the gas were on average 0.33 eV too low (21%), and its energies to free an H atom 0.48 eV too high (18%). Some of the measured barriers count from H₂ dissolved in the oxide, which could move that first error by 0.1 eV (6%) either way. Those are all in Si, SiGe, SiC or SiO₂, and no other material's, passivant's or step's energy was checked. In 162 cases drawn at random, a wider search from another seed found a top over 0.1 eV lower in r²SCAN for 11, by up to 1.05 eV (65% of its barrier). In 124 cases, VASP's r²SCAN barrier on the same structures differed by 0.01 eV on average (0.9%). A site alone was relaxed once from the clean stack's structure, with no search for lower forms. ", "notes": ["In HSE06 and r²SCAN the end's H₂ is stretched, so it is bound to the site and not free."], "conventions": "The reaction energy is the end's less the start's. Each is this route's own local minimum, with the reactants or the products side by side, and their lowest form can lie well under it. Atoms keep their numbers in the clean stack, but for added ones and the site's own H, which follow those, and z runs across the layers. Each near atom is given in one periodic image, so a bond may cross the cell's edge. An IAO charge is an atom's charge in our DFT code's intrinsic atomic orbitals. This thin cell's gap is wider than the bulk's, so it can hold a carrier on atoms that it would leave in a thick layer.", "bonds_in_HSE06": {"broken": ["Si2–H237", "O233–H238"], "formed": ["Si2–H238", "H237–H238"]}, "barrier_eV": {"HSE06": 0.55, "HISS": 0.62, "r²SCAN": 0.48}, "reverse_barrier_eV": {"HSE06": 0.11, "HISS": 0.12, "r²SCAN": 0.12}, "reaction_energy_eV": {"HSE06": 0.44, "HISS": 0.5, "r²SCAN": 0.36}, "eV over the neutral dangling bond alone, H₂ in the gas and a hole at the valence edge of Si": {"start": {"HSE06": -0.46, "HISS": -0.7, "r²SCAN": -0.07}, "top": {"HSE06": 0.09, "HISS": -0.08, "r²SCAN": 0.42}, "end": {"HSE06": -0.02, "HISS": -0.21, "r²SCAN": 0.29}}, "agreement_of_the_functionals": {"spread_of_the_barrier": "0.14 eV, or 25% of HSE06's barrier", "all_give_the_reaction_energy_one_sign": true}, "paths": {"HSE06": {"distance_along_it_angstrom": [0.0, 0.3, 0.71, 1.09, 1.44, 1.78, 2.13], "uncorrected_energy_eV": [0.0, 0.02, 0.23, 0.55, 0.5, 0.47, 0.45], "lengths_angstrom": {"Si2–H237": [1.49, 1.5, 1.53, 1.65, 1.76, 1.83, 1.89], "Si2–H238": [2.28, 2.25, 2.1, 1.88, 1.81, 1.79, 1.81], "O233–H238": [0.98, 0.98, 1.06, 1.45, 1.75, 1.96, 2.21], "H237–H238": [1.7, 1.57, 1.23, 0.89, 0.82, 0.8, 0.79]}}, "r²SCAN": {"distance_along_it_angstrom": [0.0, 0.38, 0.78, 1.16, 1.49, 1.93, 2.28], "uncorrected_energy_eV": [0.0, 0.02, 0.22, 0.49, 0.44, 0.39, 0.37], "lengths_angstrom": {"Si2–H237": [1.49, 1.49, 1.53, 1.65, 1.76, 1.86, 1.93], "Si2–H238": [2.28, 2.24, 2.09, 1.89, 1.81, 1.8, 1.82], "O233–H238": [0.98, 0.99, 1.07, 1.46, 1.74, 2.04, 2.27], "H237–H238": [1.72, 1.56, 1.22, 0.89, 0.82, 0.8, 0.79]}}}, "hydrogen's_vibrations_in_r²SCAN": {"moving_atoms_with_all_others_held": ["H237", "H238"], "harmonic_modes_per_cm": {"start": [323, 626, 753, 983, 2145, 3300], "top": ["460i", 488, 880, 1158, 1558, 2359], "end": [326, 477, 516, 673, 1032, 3626]}, "zero_point_energy_to_add_eV": {"barrier": {"H": -0.105, "D": -0.074}, "reverse_barrier": {"H": -0.013, "D": -0.009}, "reaction_energy": {"H": -0.092, "D": -0.065}}}, "rates": {"about": "Estimates as (kT/h) exp(−barrier/kT), with any zero-point term above, and with no entropy or tunnelling. They are for atoms that already lie as at that end, so the supply of a reactant isn't in them. A barrier under 0.15 eV has none, nor has a path with no top between its ends, or an end that is held or that lies over a dip. The isotope ratio is from the harmonic partition functions of the modes above. An error of 0.1 eV is a factor of 18 at 125 °C, and of 6 at 400 °C.", "forward at 125 °C": {"log10_per_second": {"HSE06": 7.3, "HISS": 6.4, "r²SCAN": 8.2}, "spread_in_decades": 1.8, "rate_over_that_with_D_for_every_moving_H": 3.0}, "forward at 400 °C": {"log10_per_second": {"HSE06": 9.8, "HISS": 9.3, "r²SCAN": 10.3}, "spread_in_decades": 1.0, "rate_over_that_with_D_for_every_moving_H": 2.1}}, "electrons_in_HSE06": {"gap of Si, eV": 1.13, "start": {"iao_charges": {"H237": -0.09, "H238": 0.4, "Si2": -0.06, "O233": -0.71}}, "top": {"iao_charges": {"H237": 0.01, "H238": 0.23, "Si2": 0.09, "O233": -0.85}}, "end": {"iao_charges": {"H237": 0.12, "H238": 0.1, "Si2": 0.14, "O233": -0.91}}}, "ends_in_HSE06": {"start": [{"atom": "H237", "bonds_angstrom": {"Si2": 1.494}}, {"atom": "H238", "bonds_angstrom": {"O233": 0.977}}, {"atom": "Si2", "bonds_angstrom": {"H237": 1.494, "Si3": 2.323, "Si10": 2.331, "Si11": 2.346}, "bond_angles_degrees": [103.3, 106.7, 107.1, 110.3, 112.4, 116.2]}, {"atom": "O233", "bonds_angstrom": {"H238": 0.977, "Si172": 1.718, "Si8": 1.823}, "bond_angles_degrees": [112.9, 119.8, 126.3]}], "end": [{"atom": "H237", "bonds_angstrom": {"H238": 0.793}}, {"atom": "H238", "bonds_angstrom": {"H237": 0.793, "Si2": 1.812}, "bond_angles_degrees": [82.8]}, {"atom": "Si2", "bonds_angstrom": {"H238": 1.812, "Si11": 2.311, "Si10": 2.318, "Si3": 2.351}, "bond_angles_degrees": [88.4, 105.1, 110.7, 112.6, 113.4, 123.3]}, {"atom": "O233", "bonds_angstrom": {"Si172": 1.634, "Si8": 1.689}, "bond_angles_degrees": [122.1]}]}, "near_atoms_in_HSE06_angstrom": {"start": {"H238": [-0.69, -0.06, 0.3], "H237": [0.86, 0.12, -0.37], "O233": [-1.54, -0.35, -0.09], "Si2": [1.5, -0.09, 0.97], "Si172": [-1.42, -0.67, -1.77], "O214": [-0.98, 0.75, -2.37], "N133": [-0.31, -1.9, -2.06], "Si8": [-3.07, -0.21, 0.88], "Si11": [0.97, -2.17, 1.91], "Si10": [0.98, 1.78, 2.26], "O208": [1.49, -0.07, -2.8], "Si159": [1.06, -1.59, -3.09], "Si3": [3.77, -0.13, 0.48], "N123": [-3.02, -1.0, -2.11], "Si16": [-2.85, 1.93, 1.81], "O232": [4.04, 0.75, -0.82], "O201": [-1.97, -3.52, -0.72], "Si166": [1.88, 1.35, -3.49], "Si17": [-3.01, -2.17, 2.06], "O195": [2.64, 2.23, -2.38], "Si162": [-4.25, -0.34, -1.12], "O121": [4.3, -1.64, 0.44], "Si23": [2.82, -2.11, 3.37], "O120": [4.75, 0.42, 1.65]}, "top, those over 0.1 Å from the start": {"H238": [0.0, 0.0, 0.0], "O233": [-1.41, -0.33, -0.1], "Si2": [1.48, -0.11, 1.16], "Si8": [-2.88, -0.2, 0.81]}, "end, those over 0.1 Å from the start": {"H238": [0.6, 0.47, -0.25], "H237": [1.22, 0.19, -0.65], "O233": [-1.44, -0.35, -0.04], "Si2": [1.54, -0.12, 1.19], "Si172": [-1.4, -0.65, -1.65], "Si8": [-2.89, -0.21, 0.81]}}, "other_routes_in_r²SCAN": ["Its top lies 0.04 eV under the given one's, and in it Si2–H237 doesn't change as named."], "run_times": ["r²SCAN relaxation in our DFT code (236 atoms): 60 s on 16 vCPUs (AMD EPYC).", "r²SCAN single point with a search for lower states in our DFT code, 5 runs (235 to 237 atoms): 93 to 215 s each on 16 vCPUs (AMD EPYC, Intel Xeon).", "sketches of the reaction's routes from a model of springs: 6 s on 2 vCPUs (AMD EPYC).", "searches for saddles and their ends with a learned potential, and not DFT (237 atoms): 28 s on one shared H100.", "r²SCAN single point in our DFT code, 4 runs (237 atoms): 33 to 70 s each on 16 vCPUs (AMD EPYC, Intel Xeon).", "r²SCAN relaxation of a reaction's end in our DFT code, 9 runs (235 to 237 atoms): 53 to 206 s each on 16 vCPUs (AMD EPYC, Intel Xeon).", "r²SCAN elastic band in our DFT code, 2 runs (237 atoms): 589 to 843 s each on 16 vCPUs (Intel Xeon).", "HSE06 relaxation in our DFT code (236 atoms): 245 s on 16 vCPUs (AMD EPYC).", "HSE06 single point with a search for lower states in our DFT code, 5 runs (235 to 237 atoms): 26 to 32 s each on one H200.", "HSE06 relaxation of a reaction's end in our DFT code (237 atoms): 208 s on 16 vCPUs (Intel Xeon).", "HSE06 relaxation of a reaction's end in our DFT code, 2 runs (235 to 237 atoms): 16 to 20 s each on one H200.", "HSE06 elastic band in our DFT code (237 atoms): 72 s on one H200.", "HISS single point with a search for lower states in our DFT code, 5 runs (235 to 237 atoms): 42 to 52 s each on one H200.", "r²SCAN displacements of hydrogen in our DFT code, 3 runs (237 atoms): 210 to 306 s each on 16 vCPUs (AMD EPYC, Intel Xeon)."]}